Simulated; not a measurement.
{"material": "amorphous B₀.₅Si₀.₅N₁.₁₇ on SiGe", "family": "amorphous insulators on silicon, germanium and other cubic channels", "design": {"channel": "SiGe", "host": "Si", "guest": "B", "share": 0.5, "nitrogen": 1}, "what": "one periodic stack of amorphous B₀.₅Si₀.₅N₁.₁₇ and SiGe(001), with two interfaces", "formula": "B40Ge44N104Si84", "method": "A stack is periodic, with two abrupt interfaces on SiGe(001), and has no native oxide, interlayer, hydrogen or fixed charge. The insulator has just enough extra anions to take the electrons of the faces' cut bonds. The channel is an unstrained, ordered cell of eight atoms, and not a random alloy. The insulator was melted and quenched between the faces by the learned potential PET-MAD, with every mass set to 25 u, under restraints that keep the channel whole, its back bonds free of anions, the anions apart and the film unpolarised. Then r²SCAN relaxed it for up to about eight steps at one k-point, with the channel's inner planes held, and lined up the two sides by the potentials at their atoms. The insulator's edges are medians over 5 cells of the glass alone, which PET-MAD quenched and r²SCAN relaxed. They are from PBE0 with 1/ε∞ of exact exchange, in one snapshot of PET-MAD's zero-point and 300 K vibrations. The channel's edges are HSE06's at r²SCAN's lattice, with the valence edge raised as spin–orbit coupling raises r²SCAN's. The code is our DFT code, but for the channel's lattice and spin–orbit shift and the glass's ε∞, which are VASP's.", "check_against_measurements": {"summary": "This method failed its check, against internal photoemission from one group on 12 channels and photoemission from seven groups on silicon. Between channels, a change in the insulator's conduction edge over the channel's valence edge was 0.68 eV off (root mean square), where 0.5 was allowed and predicting no change gives 0.70. A change of insulator was 0.69 eV off for electrons, against 0.64, and 0.87 for holes, against 0.92. Without silica, both were about twice as far off as predicting no change. Against internal photoemission, the conduction edges of insulators other than silica lay 0.5 eV too low on silicon, on average, and 0.5 eV too high on germanium. Barriers for holes were 0.7 eV too high on average, and Al₂O₃'s and HfO₂'s on silicon 0.9 to 2.3 eV too high. Nine of the alloy channels weren't compared, SiGe among them. The channel's gap, which the barrier for electrons subtracts, is unchecked, as are the density, the permittivity and the bonds.", "properties": {}}, "caveats": ["The potential feels no long-range field, and it sets where the ions near the interface end up, and so the interface's dipole. Melting eight pairs again in r²SCAN moved their mean barriers by up to 0.7 eV, and the standard errors leave that out.", "A stack has a gap if r²SCAN gives it over 0.3 eV at its one k-point. The others are averaged in, and the mean is unsound if they are the majority.", "By our own rule, a cell is partly crystallised if its cations' strongest Bragg peak is over half a perfect crystal's. Glassy ones have 0.15 to 0.4 of it, and some lie between.", "The hybrid's gaps of these glasses can miss those of real films by about 2 eV either way. Silica's is 9.9 eV against a measured 8.9 (Afanas'ev and Stesmans, 2000)."], "this_stack": {"electron_barrier_ev": null, "hole_barrier_ev": null, "r2scan_gap_at_one_k_point_ev": 0.037}, "mean_of_all_stacks": {"electron_barrier_ev": null, "hole_barrier_ev": null, "percent_with_a_gap": 0.0}, "partly_crystallised": false, "strongest_bragg_peak_of_the_cations": 0.128, "mean_atom_of_the_channel_faces": {"bonds_to_insulator_anions": 1.812, "bonds_to_insulator_cations": 0.25, "bonds_along_the_face": 0.0, "share_with_under_four_bonds": 0.25}, "largest_force_left_ev_angstrom": 0.082, "quench_ps": 13.8, "structure_from_learned_potential": {"lattice_angstrom": [[11.106, 0.0, 0.0], [0.0, 11.106, 0.0], [0.0, 0.0, 32.244]], "sites_fractional": [["Si", 0.0084, 0.9792, 0.4207], ["Ge", 0.3108, 0.2715, 0.4463], ["Si", 0.0265, 0.5238, 0.4314], ["Ge", 0.2388, 0.7433, 0.4426], ["Si", 0.5179, 0.0227, 0.4299], ["Ge", 0.7406, 0.2069, 0.4328], ["Si", 0.5077, 0.4881, 0.4358], ["Ge", 0.7704, 0.7816, 0.4237], ["Si", 0.1425, 0.3798, 0.3946], ["Ge", 0.3921, 0.1428, 0.3884], ["Si", 0.1473, 0.8634, 0.386], ["Ge", 0.3858, 0.6312, 0.395], ["Si", 0.6332, 0.3693, 0.3913], ["Ge", 0.8959, 0.1288, 0.3845], ["Si", 0.6184, 0.8843, 0.3843], ["Ge", 0.8922, 0.6327, 0.3861], ["Si", 0.017, 0.2636, 0.3461], ["Ge", 0.2572, 0.009, 0.3465], ["Si", 0.0114, 0.7561, 0.3428], ["Ge", 0.2583, 0.5044, 0.348], ["Si", 0.5114, 0.2591, 0.3438], ["Ge", 0.7502, 0.0075, 0.3437], ["Si", 0.5018, 0.7491, 0.3456], ["Ge", 0.7538, 0.5028, 0.3473], ["Si", 0.1223, 0.125, 0.3014], ["Ge", 0.3778, 0.375, 0.3014], ["Si", 0.1223, 0.625, 0.3014], ["Ge", 0.3778, 0.875, 0.3014], ["Si", 0.6223, 0.125, 0.3014], ["Ge", 0.8778, 0.375, 0.3014], ["Si", 0.6223, 0.625, 0.3014], ["Ge", 0.8778, 0.875, 0.3014], ["Si", 0.0027, 0.0, 0.2583], ["Ge", 0.2472, 0.25, 0.2583], ["Si", 0.0027, 0.5, 0.2583], ["Ge", 0.2472, 0.75, 0.2583], ["Si", 0.5027, 0.0, 0.2583], ["Ge", 0.7472, 0.25, 0.2583], ["Si", 0.5027, 0.5, 0.2583], ["Ge", 0.7472, 0.75, 0.2583], ["Si", 0.1223, 0.375, 0.2153], ["Ge", 0.3778, 0.125, 0.2153], ["Si", 0.1223, 0.875, 0.2153], ["Ge", 0.3778, 0.625, 0.2153], ["Si", 0.6223, 0.375, 0.2153], ["Ge", 0.8778, 0.125, 0.2153], ["Si", 0.6223, 0.875, 0.2153], ["Ge", 0.8778, 0.625, 0.2153], ["Si", 0.0027, 0.25, 0.1722], ["Ge", 0.2472, 0.0, 0.1722], ["Si", 0.0027, 0.75, 0.1722], ["Ge", 0.2472, 0.5, 0.1722], ["Si", 0.5027, 0.25, 0.1722], ["Ge", 0.7472, 0.0, 0.1722], ["Si", 0.5027, 0.75, 0.1722], ["Ge", 0.7472, 0.5, 0.1722], ["Si", 0.1223, 0.125, 0.1292], ["Ge", 0.3778, 0.375, 0.1292], ["Si", 0.1223, 0.625, 0.1292], ["Ge", 0.3778, 0.875, 0.1292], ["Si", 0.6223, 0.125, 0.1292], ["Ge", 0.8778, 0.375, 0.1292], ["Si", 0.6223, 0.625, 0.1292], ["Ge", 0.8778, 0.875, 0.1292], ["Si", 0.9931, 0.0091, 0.0904], ["Ge", 0.2501, 0.2504, 0.0841], ["Si", 0.9945, 0.5078, 0.0881], ["Ge", 0.2525, 0.7486, 0.0843], ["Si", 0.5112, 0.9882, 0.0857], ["Ge", 0.7439, 0.2553, 0.0841], ["Si", 0.4966, 0.5007, 0.086], ["Ge", 0.7317, 0.7607, 0.0848], ["Si", 0.1135, 0.3871, 0.0461], ["Ge", 0.3799, 0.1028, 0.0452], ["Si", 0.1151, 0.8875, 0.0515], ["Ge", 0.3634, 0.6031, 0.0382], ["Si", 0.6071, 0.3768, 0.041], ["Ge", 0.8762, 0.123, 0.0439], ["Si", 0.6088, 0.8697, 0.033], ["Ge", 0.8573, 0.6237, 0.0478], ["Si", 0.0222, 0.2414, 0.0067], ["Ge", 0.1933, 0.0203, 0.9971], ["Si", 0.9976, 0.7503, 0.0175], ["Ge", 0.1904, 0.5192, 0.9899], ["Si", 0.5039, 0.22, 0.0019], ["Ge", 0.7463, 0.0179, 0.9927], ["Si", 0.483, 0.6925, 0.986], ["Ge", 0.7202, 0.5262, 0.9986], ["N", 0.3328, 0.7095, 0.8747], ["Si", 0.633, 0.1856, 0.9275], ["B", 0.9462, 0.4941, 0.6141], ["Si", 0.8501, 0.6667, 0.5612], ["Si", 0.9812, 0.0253, 0.7646], ["N", 0.3674, 0.3649, 0.7131], ["N", 0.587, 0.3888, 0.6364], ["N", 0.4171, 0.9763, 0.4667], ["Si", 0.1454, 0.9352, 0.8076], ["B", 0.4664, 0.9182, 0.5035], ["Si", 0.9325, 0.7305, 0.6448], ["N", 0.7702, 0.2646, 0.9107], ["N", 0.9584, 0.1758, 0.7576], ["N", 0.1353, 0.9816, 0.7564], ["Si", 0.3754, 0.8565, 0.5761], ["N", 0.8684, 0.9655, 0.7332], ["N", 0.0539, 0.8099, 0.6247], ["N", 0.8163, 0.8342, 0.6602], ["Si", 0.6873, 0.4069, 0.9152], ["Si", 0.6776, 0.7734, 0.6759], ["Si", 0.207, 0.3586, 0.9007], ["N", 0.9547, 0.5976, 0.5287], ["N", 0.5773, 0.1821, 0.6169], ["N", 0.6962, 0.7016, 0.8328], ["Si", 0.2339, 0.6527, 0.9125], ["N", 0.6989, 0.7423, 0.4698], ["B", 0.1821, 0.6933, 0.7934], ["N", 0.2635, 0.3322, 0.5552], ["B", 0.3404, 0.7989, 0.7532], ["B", 0.5665, 0.9284, 0.8159], ["N", 0.146, 0.3152, 0.8533], ["Si", 0.8527, 0.9843, 0.6785], ["N", 0.2123, 0.3376, 0.7759], ["B", 0.8472, 0.3275, 0.9476], ["N", 0.5628, 0.7074, 0.8964], ["N", 0.1806, 0.234, 0.9308], ["B", 0.4371, 0.1297, 0.6968], ["N", 0.3694, 0.5247, 0.539], ["Si", 0.4014, 0.7011, 0.6482], ["N", 0.4303, 0.5611, 0.6681], ["N", 0.2761, 0.7602, 0.666], ["Si", 0.3544, 0.8102, 0.8337], ["Si", 0.7135, 0.4531, 0.7475], ["N", 0.0073, 0.0023, 0.8192], ["Si", 0.5816, 0.514, 0.6734], ["N", 0.2921, 0.958, 0.8273], ["N", 0.5058, 0.8237, 0.8329], ["N", 0.7073, 0.6264, 0.5508], ["N", 0.116, 0.6267, 0.4586], ["B", 0.5884, 0.7396, 0.8527], ["N", 0.9389, 0.9126, 0.8914], ["N", 0.3794, 0.2664, 0.9687], ["B", 0.8891, 0.9769, 0.4725], ["N", 0.8157, 0.5549, 0.7439], ["Si", 0.477, 0.4387, 0.5112], ["Si", 0.7858, 0.605, 0.8619], ["B", 0.0596, 0.7294, 0.9554], ["B", 0.6651, 0.6838, 0.9261], ["N", 0.8398, 0.3137, 0.5183], ["N", 0.1004, 0.6602, 0.9903], ["N", 0.1026, 0.5948, 0.7858], ["Si", 0.0855, 0.124, 0.6602], ["N", 0.3695, 0.8921, 0.7289], ["N", 0.5167, 0.3208, 0.5446], ["Si", 0.3049, 0.4703, 0.6811], ["N", 0.9967, 0.3798, 0.7495], ["B", 0.3905, 0.6178, 0.5649], ["N", 0.5748, 0.0911, 0.8946], ["Si", 0.1226, 0.4668, 0.7563], ["N", 0.3788, 0.8434, 0.5237], ["Si", 0.9854, 0.6955, 0.8064], ["N", 0.8965, 0.6135, 0.6104], ["N", 0.1662, 0.5136, 0.7066], ["N", 0.4519, 0.0302, 0.6681], ["N", 0.196, 0.5018, 0.9288], ["Si", 0.2451, 0.0002, 0.7189], ["B", 0.2457, 0.8486, 0.5087], ["N", 0.8022, 0.9985, 0.5039], ["Si", 0.6425, 0.2177, 0.7814], ["B", 0.7565, 0.7907, 0.8052], ["N", 0.412, 0.3926, 0.4645], ["Si", 0.6157, 0.3125, 0.5869], ["N", 0.6711, 0.2001, 0.8336], ["N", 0.9454, 0.2789, 0.9654], ["N", 0.8716, 0.775, 0.7891], ["N", 0.9353, 0.4297, 0.4555], ["N", 0.6442, 0.0825, 0.4553], ["B", 0.6545, 0.1381, 0.7018], ["Si", 0.3755, 0.233, 0.5426], ["N", 0.0777, 0.0349, 0.9512], ["Si", 0.251, 0.2735, 0.6042], ["N", 0.0203, 0.993, 0.5489], ["N", 0.6343, 0.8777, 0.7159], ["N", 0.507, 0.0467, 0.8209], ["N", 0.561, 0.3335, 0.9303], ["N", 0.0248, 0.1319, 0.8827], ["B", 0.0821, 0.0092, 0.5093], ["B", 0.0307, 0.2431, 0.8566], ["N", 0.5868, 0.9563, 0.5195], ["N", 0.1801, 0.9985, 0.6713], ["B", 0.011, 0.4934, 0.5474], ["N", 0.9628, 0.813, 0.969], ["N", 0.6675, 0.1065, 0.7451], ["N", 0.1177, 0.7841, 0.8162], ["Si", 0.9383, 0.7461, 0.8929], ["Si", 0.7366, 0.1287, 0.616], ["N", 0.9483, 0.0695, 0.6518], ["N", 0.2453, 0.3949, 0.6388], ["N", 0.3357, 0.1972, 0.8183], ["N", 0.093, 0.7236, 0.9134], ["Si", 0.4935, 0.8978, 0.6931], ["B", 0.8878, 0.3731, 0.4871], ["N", 0.9357, 0.6394, 0.8536], ["N", 0.0114, 0.0289, 0.4722], ["N", 0.7025, 0.6193, 0.6777], ["N", 0.6883, 0.9076, 0.7994], ["N", 0.7654, 0.2686, 0.59], ["Si", 0.9048, 0.301, 0.7823], ["N", 0.953, 0.6343, 0.6885], ["N", 0.2405, 0.9026, 0.593], ["B", 0.8549, 0.3303, 0.5616], ["B", 0.2492, 0.23, 0.9692], ["B", 0.375, 0.0689, 0.8223], ["Si", 0.9493, 0.9497, 0.9442], ["Si", 0.8605, 0.9561, 0.5514], ["B", 0.4249, 0.2944, 0.8026], ["N", 0.7268, 0.0875, 0.6696], ["N", 0.9015, 0.8126, 0.5621], ["N", 0.1399, 0.5126, 0.5388], ["B", 0.4082, 0.396, 0.8606], ["Si", 0.069, 0.853, 0.5714], ["N", 0.1753, 0.1893, 0.0047], ["N", 0.7813, 0.4409, 0.9551], ["N", 0.7904, 0.6826, 0.9101], ["Si", 0.6711, 0.6361, 0.502], ["N", 0.1242, 0.225, 0.7053], ["B", 0.4954, 0.3363, 0.7273], ["N", 0.9447, 0.4156, 0.5765], ["N", 0.5388, 0.2235, 0.6937], ["N", 0.3368, 0.1296, 0.7242], ["B", 0.4341, 0.707, 0.9055], ["B", 0.6113, 0.9665, 0.5638], ["N", 0.5752, 0.5267, 0.4842], ["B", 0.2502, 0.4555, 0.5444], ["B", 0.0486, 0.5385, 0.6824], ["B", 0.1167, 0.3614, 0.6404], ["N", 0.4038, 0.7044, 0.5927], ["N", 0.5005, 0.9502, 0.589], ["N", 0.8794, 0.9028, 0.4366], ["Si", 0.7776, 0.2961, 0.8565], ["N", 0.5872, 0.4365, 0.7199], ["N", 0.356, 0.1623, 0.5918], ["Si", 0.4614, 0.0726, 0.6166], ["N", 0.1478, 0.7758, 0.5298], ["N", 0.5267, 0.7859, 0.6594], ["N", 0.4298, 0.4125, 0.822], ["B", 0.9817, 0.013, 0.8636], ["N", 0.0252, 0.455, 0.6485], ["N", 0.5073, 0.2763, 0.769], ["B", 0.8293, 0.6006, 0.7039], ["N", 0.7351, 0.4543, 0.8669], ["N", 0.7313, 0.0075, 0.5815], ["N", 0.9201, 0.2859, 0.8356], ["N", 0.3631, 0.3659, 0.8981], ["B", 0.4325, 0.3242, 0.9324], ["N", 0.6249, 0.6425, 0.9681], ["N", 0.2132, 0.9778, 0.5014], ["B", 0.0919, 0.1364, 0.9222], ["B", 0.6784, 0.0118, 0.4924], ["B", 0.5854, 0.1138, 0.8527], ["Si", 0.0938, 0.6433, 0.5114], ["Si", 0.2601, 0.2646, 0.7297], ["B", 0.0291, 0.2581, 0.7334], ["Si", 0.1927, 0.8631, 0.6416], ["B", 0.5627, 0.2718, 0.6516], ["N", 0.7533, 0.3306, 0.7749], ["Si", 0.7205, 0.9599, 0.7505], ["N", 0.3102, 0.729, 0.7855], ["N", 0.3325, 0.1743, 0.4948], ["N", 0.3773, 0.6944, 0.9455], ["N", 0.6291, 0.1449, 0.979], ["B", 0.3142, 0.0444, 0.4866], ["N", 0.1135, 0.2353, 0.6234], ["B", 0.2267, 0.2807, 0.8162]]}, "structure_after_r2scan": {"lattice_angstrom": [[11.106, 0.0, 0.0], [0.0, 11.106, 0.0], [0.0, 0.0, 32.244]], "sites_fractional": [["Si", 0.0022, 0.9729, 0.4205], ["Ge", 0.3062, 0.2622, 0.4451], ["Si", 0.0179, 0.5165, 0.4301], ["Ge", 0.2313, 0.735, 0.4421], ["Si", 0.5118, 0.0161, 0.4299], ["Ge", 0.7352, 0.1982, 0.4341], ["Si", 0.4991, 0.482, 0.4355], ["Ge", 0.767, 0.7745, 0.4234], ["Si", 0.1391, 0.3755, 0.3917], ["Ge", 0.3875, 0.1349, 0.3864], ["Si", 0.1424, 0.8588, 0.3864], ["Ge", 0.3819, 0.6266, 0.3949], ["Si", 0.6297, 0.3655, 0.3925], ["Ge", 0.8947, 0.1263, 0.3853], ["Si", 0.6143, 0.88, 0.3834], ["Ge", 0.8866, 0.6287, 0.3839], ["Si", 0.0128, 0.2607, 0.3456], ["Ge", 0.2517, 0.0027, 0.3458], ["Si", 0.009, 0.7536, 0.3428], ["Ge", 0.2563, 0.5031, 0.3474], ["Si", 0.5089, 0.257, 0.3442], ["Ge", 0.7474, 0.0057, 0.3445], ["Si", 0.4977, 0.7457, 0.3453], ["Ge", 0.7494, 0.4974, 0.3467], ["Si", 0.1223, 0.125, 0.3014], ["Ge", 0.3778, 0.375, 0.3014], ["Si", 0.1223, 0.625, 0.3014], ["Ge", 0.3778, 0.875, 0.3014], ["Si", 0.6223, 0.125, 0.3014], ["Ge", 0.8778, 0.375, 0.3014], ["Si", 0.6223, 0.625, 0.3014], ["Ge", 0.8778, 0.875, 0.3014], ["Si", 0.0027, 0.0, 0.2583], ["Ge", 0.2472, 0.25, 0.2583], ["Si", 0.0027, 0.5, 0.2583], ["Ge", 0.2472, 0.75, 0.2583], ["Si", 0.5027, 0.0, 0.2583], ["Ge", 0.7472, 0.25, 0.2583], ["Si", 0.5027, 0.5, 0.2583], ["Ge", 0.7472, 0.75, 0.2583], ["Si", 0.1223, 0.375, 0.2153], ["Ge", 0.3778, 0.125, 0.2153], ["Si", 0.1223, 0.875, 0.2153], ["Ge", 0.3778, 0.625, 0.2153], ["Si", 0.6223, 0.375, 0.2153], ["Ge", 0.8778, 0.125, 0.2153], ["Si", 0.6223, 0.875, 0.2153], ["Ge", 0.8778, 0.625, 0.2153], ["Si", 0.0027, 0.25, 0.1722], ["Ge", 0.2472, 0.0, 0.1722], ["Si", 0.0027, 0.75, 0.1722], ["Ge", 0.2472, 0.5, 0.1722], ["Si", 0.5027, 0.25, 0.1722], ["Ge", 0.7472, 0.0, 0.1722], ["Si", 0.5027, 0.75, 0.1722], ["Ge", 0.7472, 0.5, 0.1722], ["Si", 0.1223, 0.125, 0.1292], ["Ge", 0.3778, 0.375, 0.1292], ["Si", 0.1223, 0.625, 0.1292], ["Ge", 0.3778, 0.875, 0.1292], ["Si", 0.6223, 0.125, 0.1292], ["Ge", 0.8778, 0.375, 0.1292], ["Si", 0.6223, 0.625, 0.1292], ["Ge", 0.8778, 0.875, 0.1292], ["Si", 0.9929, 0.0087, 0.0898], ["Ge", 0.2502, 0.2499, 0.0848], ["Si", 0.9955, 0.5063, 0.0878], ["Ge", 0.252, 0.7479, 0.0845], ["Si", 0.5088, 0.989, 0.0851], ["Ge", 0.7435, 0.2549, 0.0838], ["Si", 0.4962, 0.4995, 0.0854], ["Ge", 0.7324, 0.758, 0.0843], ["Si", 0.1121, 0.3809, 0.0459], ["Ge", 0.3753, 0.1035, 0.0449], ["Si", 0.1117, 0.8817, 0.0511], ["Ge", 0.3621, 0.603, 0.0379], ["Si", 0.6046, 0.3735, 0.0401], ["Ge", 0.8751, 0.1231, 0.0429], ["Si", 0.6068, 0.8665, 0.0324], ["Ge", 0.8563, 0.6185, 0.0467], ["Si", 0.0189, 0.2405, 0.0047], ["Ge", 0.1818, 0.0188, 0.9977], ["Si", 0.9956, 0.7445, 0.0165], ["Ge", 0.1889, 0.5143, 0.99], ["Si", 0.5012, 0.2164, 0.0014], ["Ge", 0.7413, 0.0143, 0.9935], ["Si", 0.4831, 0.692, 0.9857], ["Ge", 0.7182, 0.5208, 0.9975], ["N", 0.3293, 0.7013, 0.8742], ["Si", 0.6303, 0.1797, 0.9266], ["B", 0.9382, 0.481, 0.6125], ["Si", 0.8408, 0.6558, 0.5602], ["Si", 0.9771, 0.0162, 0.7643], ["N", 0.3629, 0.3521, 0.7101], ["N", 0.5791, 0.3776, 0.6342], ["N", 0.4095, 0.9671, 0.4655], ["Si", 0.1421, 0.9279, 0.8067], ["B", 0.4572, 0.9039, 0.5017], ["Si", 0.9256, 0.718, 0.6432], ["N", 0.768, 0.2577, 0.9096], ["N", 0.9512, 0.1649, 0.7557], ["N", 0.1301, 0.9723, 0.7551], ["Si", 0.3639, 0.8453, 0.5736], ["N", 0.8628, 0.9517, 0.7333], ["N", 0.0471, 0.7987, 0.6237], ["N", 0.8102, 0.8221, 0.6589], ["Si", 0.6861, 0.3999, 0.9137], ["Si", 0.6714, 0.7621, 0.6747], ["Si", 0.2054, 0.3531, 0.8997], ["N", 0.9406, 0.5856, 0.5257], ["N", 0.5671, 0.1705, 0.615], ["N", 0.6921, 0.6922, 0.8308], ["Si", 0.232, 0.6462, 0.9128], ["N", 0.6911, 0.726, 0.4669], ["B", 0.1794, 0.6848, 0.792], ["N", 0.2515, 0.3195, 0.5529], ["B", 0.3391, 0.788, 0.7529], ["B", 0.5626, 0.9201, 0.8156], ["N", 0.1432, 0.3083, 0.852], ["Si", 0.847, 0.9706, 0.6773], ["N", 0.2087, 0.3288, 0.7743], ["B", 0.8464, 0.3228, 0.9463], ["N", 0.5606, 0.6951, 0.8945], ["N", 0.1802, 0.2271, 0.9291], ["B", 0.4328, 0.1184, 0.6955], ["N", 0.3547, 0.5138, 0.5378], ["Si", 0.3964, 0.69, 0.6462], ["N", 0.4243, 0.5501, 0.6657], ["N", 0.2712, 0.7507, 0.6635], ["Si", 0.3507, 0.8022, 0.8334], ["Si", 0.7075, 0.4388, 0.7451], ["N", 0.0042, 0.9947, 0.8185], ["Si", 0.5752, 0.5032, 0.6716], ["N", 0.2885, 0.9498, 0.8259], ["N", 0.5024, 0.8149, 0.8319], ["N", 0.6962, 0.6189, 0.55], ["N", 0.1053, 0.6182, 0.4568], ["B", 0.5848, 0.7298, 0.8512], ["N", 0.9356, 0.9066, 0.891], ["N", 0.3792, 0.2604, 0.9668], ["B", 0.882, 0.9692, 0.4722], ["N", 0.8101, 0.5405, 0.7414], ["Si", 0.4648, 0.4299, 0.5105], ["Si", 0.7824, 0.5982, 0.8606], ["B", 0.0578, 0.7233, 0.9543], ["B", 0.6626, 0.6758, 0.9247], ["N", 0.8327, 0.3071, 0.5145], ["N", 0.1006, 0.6567, 0.9895], ["N", 0.0985, 0.587, 0.7833], ["Si", 0.0833, 0.1128, 0.6605], ["N", 0.3644, 0.8798, 0.7275], ["N", 0.5052, 0.3097, 0.5425], ["Si", 0.2989, 0.4577, 0.6787], ["N", 0.9924, 0.3694, 0.7483], ["B", 0.3754, 0.6078, 0.5631], ["N", 0.5725, 0.0836, 0.8938], ["Si", 0.1186, 0.457, 0.7547], ["N", 0.3684, 0.8293, 0.5212], ["Si", 0.9838, 0.6874, 0.8043], ["N", 0.8898, 0.6013, 0.6084], ["N", 0.1603, 0.501, 0.7043], ["N", 0.4473, 0.0194, 0.6666], ["N", 0.1953, 0.4957, 0.9289], ["Si", 0.2416, 0.9894, 0.7183], ["B", 0.2352, 0.8367, 0.5065], ["N", 0.7941, 0.9861, 0.5032], ["Si", 0.6369, 0.2058, 0.7803], ["B", 0.7504, 0.7819, 0.8036], ["N", 0.4018, 0.3859, 0.4629], ["Si", 0.6047, 0.3013, 0.5852], ["N", 0.6688, 0.1915, 0.8324], ["N", 0.9486, 0.2752, 0.9616], ["N", 0.8641, 0.7613, 0.7855], ["N", 0.9208, 0.4176, 0.4489], ["N", 0.6378, 0.0745, 0.4553], ["B", 0.65, 0.1277, 0.7], ["Si", 0.3651, 0.222, 0.5411], ["N", 0.0717, 0.0301, 0.9507], ["Si", 0.2406, 0.2614, 0.6023], ["N", 0.0118, 0.9818, 0.5476], ["N", 0.6292, 0.8673, 0.7142], ["N", 0.5042, 0.0388, 0.8199], ["N", 0.559, 0.3271, 0.9278], ["N", 0.023, 0.1252, 0.8816], ["B", 0.0734, 0.0013, 0.5082], ["B", 0.0281, 0.2358, 0.8555], ["N", 0.5787, 0.9389, 0.5174], ["N", 0.1805, 0.9889, 0.6699], ["B", 0.9974, 0.4816, 0.5448], ["N", 0.9609, 0.8064, 0.9681], ["N", 0.6631, 0.096, 0.743], ["N", 0.1126, 0.7767, 0.8134], ["Si", 0.9356, 0.7403, 0.8923], ["Si", 0.7223, 0.116, 0.6136], ["N", 0.9494, 0.051, 0.6528], ["N", 0.2379, 0.3851, 0.6359], ["N", 0.3317, 0.189, 0.8165], ["N", 0.0891, 0.7151, 0.9122], ["Si", 0.4878, 0.8866, 0.6915], ["B", 0.8796, 0.3651, 0.4829], ["N", 0.931, 0.6368, 0.8513], ["N", 0.0027, 0.0244, 0.4714], ["N", 0.6969, 0.6086, 0.6763], ["N", 0.6845, 0.8993, 0.7986], ["N", 0.754, 0.2532, 0.5856], ["Si", 0.8991, 0.291, 0.7808], ["N", 0.9469, 0.6219, 0.6865], ["N", 0.2276, 0.8909, 0.5906], ["B", 0.8452, 0.3177, 0.5589], ["B", 0.2486, 0.2248, 0.9674], ["B", 0.3717, 0.0613, 0.8216], ["Si", 0.9418, 0.9442, 0.9443], ["Si", 0.8527, 0.9434, 0.5508], ["B", 0.4205, 0.2857, 0.8007], ["N", 0.7234, 0.078, 0.6674], ["N", 0.8931, 0.8007, 0.5614], ["N", 0.1265, 0.4993, 0.5359], ["B", 0.4059, 0.3903, 0.8587], ["Si", 0.0663, 0.8442, 0.5707], ["N", 0.1714, 0.1866, 0.0023], ["N", 0.7789, 0.4344, 0.9538], ["N", 0.7876, 0.6762, 0.9084], ["Si", 0.66, 0.6274, 0.5015], ["N", 0.1195, 0.2134, 0.7046], ["B", 0.4916, 0.3233, 0.7247], ["N", 0.9333, 0.4032, 0.5743], ["N", 0.5344, 0.2124, 0.6919], ["N", 0.3331, 0.1182, 0.7231], ["B", 0.4325, 0.6979, 0.9043], ["B", 0.6008, 0.9514, 0.562], ["N", 0.5619, 0.5207, 0.484], ["B", 0.2367, 0.4429, 0.5428], ["B", 0.0421, 0.526, 0.6806], ["B", 0.1096, 0.3507, 0.6391], ["N", 0.3928, 0.6941, 0.5907], ["N", 0.488, 0.9394, 0.5863], ["N", 0.8734, 0.896, 0.4355], ["Si", 0.7752, 0.288, 0.8553], ["N", 0.5818, 0.4247, 0.7174], ["N", 0.3463, 0.1507, 0.5899], ["Si", 0.451, 0.0604, 0.615], ["N", 0.1367, 0.7644, 0.5279], ["N", 0.5216, 0.7753, 0.6573], ["N", 0.4232, 0.4037, 0.8196], ["B", 0.9785, 0.0067, 0.8634], ["N", 0.0175, 0.4427, 0.6466], ["N", 0.503, 0.266, 0.7671], ["B", 0.824, 0.5879, 0.7018], ["N", 0.7347, 0.4469, 0.8653], ["N", 0.7199, 0.9935, 0.5799], ["N", 0.9174, 0.2771, 0.8339], ["N", 0.3612, 0.3613, 0.8964], ["B", 0.431, 0.3192, 0.9306], ["N", 0.6228, 0.6366, 0.9667], ["N", 0.203, 0.9675, 0.4992], ["B", 0.0882, 0.1319, 0.9214], ["B", 0.6706, 0.9982, 0.4919], ["B", 0.5834, 0.106, 0.852], ["Si", 0.0815, 0.6322, 0.5101], ["Si", 0.2568, 0.2534, 0.7286], ["B", 0.0244, 0.2473, 0.7323], ["Si", 0.1853, 0.854, 0.6406], ["B", 0.555, 0.261, 0.65], ["N", 0.7482, 0.3181, 0.7725], ["Si", 0.7128, 0.9495, 0.7496], ["N", 0.3078, 0.7193, 0.7853], ["N", 0.324, 0.1634, 0.4923], ["N", 0.3777, 0.6881, 0.9446], ["N", 0.6259, 0.1404, 0.9781], ["B", 0.3035, 0.0335, 0.4846], ["N", 0.1054, 0.2235, 0.6229], ["B", 0.2234, 0.2739, 0.8151]]}, "definitions": "The barrier for holes is the channel's valence edge less the insulator's, and that for electrons is the insulator's conduction edge less the channel's. By our own rule, the glass's valence edge passes over one filled level for every 20 anions, which in oxides usually puts it 0.2 to 0.7 eV under the highest, and with nitrogen can put it further. Its conduction edge passes over up to as many empty levels that are spread over fewer than ten atoms.", "notes_on_the_results": {"why_null": "Most of this design's stacks have no gap, so charge can cross their interfaces and pin the line-up. The mean barriers are left null, as are those of each stack with no gap."}, "run_times": ["r²SCAN and HSE06 on the channel's crystal in our DFT code (8 atoms): 40 s on 16 vCPUs (AMD EPYC).", "melt, quench and vibrations of the glass with PET-MAD, 6 runs (143 atoms): 3,336 to 3,526 s each on 4 vCPUs (AMD EPYC).", "r²SCAN relaxation of the glass in our DFT code, 5 runs (143 atoms): 139 to 373 s each on 16 vCPUs (AMD EPYC, Intel Xeon).", "levels of the glass in our DFT code, once with HSE06 and twice with dielectric-dependent PBE0, 5 runs (143 atoms): 157 to 304 s each on 16 vCPUs (AMD EPYC).", "r²SCAN relaxation of the glass in our DFT code, with no result: 268 s on 16 vCPUs (AMD EPYC).", "melt and quench of the insulator on the channel with PET-MAD, 10 runs (272 atoms): 706 to 1,615 s each on 16 vCPUs (AMD EPYC, Intel Xeon).", "r²SCAN relaxation of the stack in our DFT code, 10 runs (272 atoms): 162 to 262 s each on 16 vCPUs (AMD EPYC, Intel Xeon)."]}